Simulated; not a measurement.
{"formula": "Ga2SiS", "space_group": "I-42d", "property": "point defect", "of": {"defect": "S vacancy"}, "method": {"name": "r²SCAN supercell at one k-point, searched from several starting structures in PBEsol, corrected for its size, and set against HSE06's band edges", "program": "VASP 6.6.1, with our DFT code for the band edges and the permittivity, and pydefect 0.10.1 for the correction", "known_error": "Seven anion vacancies' levels were 0.6 eV from measured ones on average; formation energies were 0.5 eV off for Schottky and Frenkel pairs, nearly all in halides, and a like calculation of neutral oxygen vacancies was 0.8 eV off."}, "notes": ["Charges from +2 to −2 were calculated, in a supercell of 48 atoms whose images lie 10.4 Å apart. There, at one mean-value k-point, away from Γ, VASP relaxed 13 defect structures with PBEsol, and then, with r²SCAN, the best at each charge that the defect held. A relaxation stops, often at its first step in the second functional, once it is predicted to gain under 4 meV more in the first or 8 meV in the second, and that gain is counted. One that runs out of steps may have up to 50 meV left. The size correction (after Kumagai and Oba) uses a static permittivity of 13.5 to 14.8 by axis.", "The remaining notes are on the crystal's structure and ground state.", "The gap in r²SCAN is typically 20 to 30% too narrow, by our tests."], "caution": "Some of these results are doubtful; see the notes after them.", "structure": {"cell": {"a": 5.536, "c": 11.236}, "sites": [["Ga", "8d", 0.2392, 0.25, 0.125], ["Si", "4a", 0, 0, 0], ["S", "4b", 0, 0, 0.5]], "relaxed_in": "r²SCAN", "starting_structure": "a calculated one from the Alexandria database"}, "values": {"host_band_gap_eV": 2.12, "stable_charges": [2, 0, -2], "further_charges_may_be_stable": true, "transition_levels": [{"charges": "+2/0", "above_valence_band_eV": 0.58, "below_conduction_band_eV": 1.54}, {"charges": "0/-2", "above_valence_band_eV": 1.27, "below_conduction_band_eV": 0.85}], "formation_energy_with_fermi_level_at_valence_band_top_eV": {"+2": 0.69, "+1": 1.45, "0": 1.85, "-1": 3.27, "-2": 4.38}, "formation_energy_with_fermi_level_in_mid_gap_eV": 1.85, "growth_for_these_energies": {"favours_the_defect": "most", "chemical_potentials_from_elements_at_0_K_eV": {"S": -1.55}, "in_equilibrium_with": ["the phases into which the crystal would decompose, in its place", "elemental Ga", "solid GaS from the Materials Project"]}, "capture_of_a_carrier": {"charge_before": -2, "captures": "hole", "zero_phonon_line_eV": 1.11, "relaxation_energy_eV": 0.22, "mean_phonon_energy_meV": 16, "huang_rhys_factor": 13.8, "classical_barrier_to_nonradiative_capture_eV": 0.88, "emission_peak_if_radiative_eV": 0.89, "emission_width_at_300_K_eV": 0.26}}, "ground_state": {"method": "r²SCAN", "program": "our DFT code", "energy_above_hull_meV_per_atom": 51, "magnetic_order": "none"}, "notes_on_the_results": {"notes": ["Aligned by the mean electrostatic potential, HSE06's valence-band top lies 0.23 eV below r²SCAN's, and its conduction-band bottom 0.19 eV above r²SCAN's, whose gap is 1.70 eV with the supercell's settings. Unless it is said below, a deep level stays put while those edges move, so its depth changes by that edge's shift.", "The level (+2/0) takes more than one electron at once (negative U), and there the charge +1 lies 0.18 eV higher. The level (0/−2) takes more than one electron at once (negative U), and there the charge −1 lies 0.15 eV higher.", "At a charge of +2, its 4 nearest Ga (at first 2.44 Å away) move about 0.4 Å outwards. At a charge of 0, its 4 nearest Ga (at first 2.44 Å away) move by up to 0.3 Å outwards and 0.6 Å inwards. At a charge of −2, its 4 nearest Ga (at first 2.44 Å away) move about 0.45 Å inwards.", "These energies put the crystal 51 meV per atom above its competing phases of other formulas, so it is taken as level with them, which narrows the chemical potentials' range or fixes them.", "At a charge of −2 the defect can capture a hole from the valence-band top, which frees 1.11 eV. The atoms then move, by 3.5 amu^½ Å in mass-weighted distance, and give 0.22 eV to phonons, so the emission peaks at 0.89 eV. Of that relaxation, 0.03 eV is the correction for the cell's size, mostly for the ions' polarisation beyond it. The motion and its forces are only those within the cell. By the forces that set off that motion, the phonons' mean energy is 16 meV, and so the Huang–Rhys factor is 14. That makes the band 0.14 eV wide at half its height in the cold, and 0.26 eV at 300 K. The two states' parabolas cross 0.88 eV up, which is the classical barrier to capture without light. Any error in HSE06's gap passes into these energies. This capture is at the level (−1/−2), 1.11 eV above the valence-band top and 1.00 eV below the conduction-band bottom. That isn't among the levels above, since the state at a charge of −1 misses being stable by 0.15 eV where it comes nearest. In that state, with one unpaired electron and 52% of the atoms' spin on four Ga and one Si, its 4 nearest Ga (at first 2.44 Å away) move by 0.3 to 0.5 Å inwards. Stiff modes rule the phonons' mean energy, so the Huang–Rhys factor is a lower bound. In our tests in GaN, this method's emission peaks were 0.15 to 0.9 eV too low.", "With the Fermi level at the conduction-band bottom, Si on S's site and a distant vacancy of Si together cost 1.7 eV less, so there this vacancy may turn into such a pair.", "No growth is in equilibrium with so unstable a crystal. Its own atoms' chemical potentials are on average 0.05 eV higher than those that are used, and one element's may be many times that, which would shift the formation energies, but not the levels."]}, "run_times": {"this_property": ["Our DFT code, r²SCAN single point (8 atoms, 75 k-points): 6 s on 4 vCPUs (AMD EPYC).", "Our DFT code, HSE06 single point with band energies (8 atoms, 75 k-points, bands at 2 k-points): 42 s on 16 vCPUs (AMD EPYC).", "Our DFT code, r²SCAN single point with band energies (8 atoms, 147 k-points, bands at 4 k-points): 6 s on 4 vCPUs (Intel Xeon 6975P-C).", "Our DFT code, r²SCAN DFPT Γ-point phonons, permittivity and Born charges with their ground state (8 atoms, 5×5×5 k-mesh, 9×9×9 k-mesh for the density and further k-points of its own for the field's response): 46 s on 16 vCPUs (AMD EPYC).", "pydefect, finite-size charge corrections, 16 runs: 2 s each on 4 vCPUs, summing to 32 s.", "Its runs, timed or not, include those on the perfect crystal, and any on an element, but not those behind its hull of competing phases."]}}